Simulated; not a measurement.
{"formula": "C22H24N4NiO8", "space_group": "P-1", "property": "magnetic ordering temperature, exchange couplings and magnons", "method": {"name": "r²SCAN+rVV10 fit to collinear orders' energies, with a classical Monte Carlo", "program": "The DFT code and UppASD 6.0.2", "known_error": "On insulators in our tests, it came within a quarter of the measured ordering temperature for 8 of 17, and was mostly too high."}, "notes": ["These values belong to the calculated collinear order, which may well not be the real one, and another order would have others.", "The couplings are from the energies of collinear orders, with the relaxed crystal held. 14 runs were made, in cells of up to 118 atoms. The k-meshes have 12 points.", "The model leaves out anisotropy, which can hold a collinear order against a small gain.", "The Curie–Weiss temperature is much rougher than an ordering temperature, and can have the wrong sign where couplings compete.", "A coupling's neighbours are the number of such pairs that an atom of its first site has, on average.", "With the same couplings, quantum spins S would have mean-field and Curie–Weiss temperatures (S + 1)/S times as large as these classical ones.", "For Cr, Mn, Fe and Ni, r²SCAN's couplings are about 1.2 to 2.2 times too strong (judging by Alaei et al., arXiv:2504.15764). Classical spins order too low, which partly hides that in the temperature.", "The remaining notes are on the crystal's structure and ground state.", "Without a U, the gap in r²SCAN+rVV10 of a compound with moments on an open d shell can be several times too narrow.", "r²SCAN+rVV10 can choose the wrong magnetic order, or give one to a crystal that really has none."], "caution": "Some of these results are doubtful; see the notes after them.", "structure": {"cell": {"a": 7.281, "b": 8.832, "c": 9.171, "alpha": 78.99, "beta": 80, "gamma": 69.93}, "sites": [["N", "2i", 0.1453, 0.9513, 0.7916], ["N", "2i", 0.2946, 0.7902, 0.6168], ["H", "2i", 0.0438, 0.297, 0.7051], ["H", "2i", 0.0495, 0.5988, 0.0398], ["H", "2i", 0.1147, 0.4118, 0.44], ["H", "2i", 0.2305, 0.6936, 0.8441], ["H", "2i", 0.2154, 0.7088, 0.1018], ["H", "2i", 0.2352, 0.4378, 0.0428], ["H", "2i", 0.2717, 0.2355, 0.2478], ["H", "2i", 0.2797, 0.7284, 0.3464], ["H", "2i", 0.3692, 0.8007, 0.0687], ["H", "2i", 0.3711, 0.9352, 0.3101], ["H", "2i", 0.3866, 0.0507, 0.9081], ["H", "2i", 0.4596, 0.4744, 0.2444], ["Ni", "1a", 0, 0, 0], ["C", "2i", 0.1131, 0.218, 0.6204], ["C", "2i", 0.153, 0.2813, 0.4724], ["C", "2i", 0.1647, 0.0491, 0.6557], ["C", "2i", 0.2243, 0.8006, 0.763], ["C", "2i", 0.2441, 0.1805, 0.362], ["C", "2i", 0.2573, 0.949, 0.5436], ["C", "2i", 0.2994, 0.1621, 0.9579], ["C", "2i", 0.2994, 0.0123, 0.3956], ["C", "2i", 0.3785, 0.63, 0.4129], ["C", "2i", 0.3976, 0.6435, 0.5577], ["C", "2i", 0.481, 0.4864, 0.3551], ["O", "2i", 0.1197, 0.1815, 0.9985], ["O", "2i", 0.1618, 0.5339, 0.093], ["O", "2i", 0.2276, 0.8166, 0.1009], ["O", "2i", 0.3854, 0.2593, 0.9701]], "relaxed_in": "r²SCAN+rVV10", "starting_structure": "a measured one from the Crystallography Open Database"}, "values": {"curie_temperature_K": null, "mean_field_temperature_K": null, "curie_weiss_temperature_K": -1.1, "model_keeps_the_order": false, "magnon_bandwidth_meV": null, "mean_spins_with_what_they_induce_μB": {"Ni": 2.0}, "chief_couplings": [{"pair": "Ni–Ni", "distance_Å": 7.28, "neighbours": 2, "J_meV": -0.14}, {"pair": "Ni–Ni", "distance_Å": 9.17, "neighbours": 2, "J_meV": 0.0}]}, "ground_state": {"method": "r²SCAN+rVV10", "program": "dft", "energy_above_hull_meV_per_atom": 154, "magnetic_order": "ferromagnetic", "kind_of_order_is_decided_in_this_method": false}, "notes_on_the_results": {"notes": ["They are fitted to E = −Σ J e·e over pairs of unit vectors, so a positive J favours parallel spins. There are 4 couplings, out to 9.3 Å, which take in those of longer bonds. Of the couplings, 2 are too small to tell from none, and taken as none. The fit misses the energies by 0.00 meV per spin, where those energies span 0.29 meV per spin. One of the orders lies 0.29 meV per spin below the calculated order.", "All of one atom's couplings add up to: Ni −0.29 meV.", "Cooled in UppASD, the model ends in a spiral or canted state, 0.29 meV per spin below this order. In that state the Ni–Ni pairs at 7.28 Å that are parallel in this order have a mean cosine of −1.00, and the Ni–Ni pairs at 9.17 Å that are parallel in this order have a mean cosine of −1.00.", "In a classical Monte Carlo (UppASD) the cooled state orders at 0.18 K, against 1.1 K in mean field. Since that state isn't the collinear order that was calculated, neither of its temperatures is given as a value. In one direction its order has next to no stiffness, since its layers or chains are hardly coupled or since couplings cancel, and a lone layer or chain of such spins never quite orders. So the Monte Carlo's figure is only an estimate: the temperature at which the order spreads across the finite sample that was simulated, or across one of its layers. Whether and where the real crystal orders would depend on its anisotropy and on quantum fluctuations, which are left out.", "The remaining notes are on the crystal's structure and ground state.", "Its volume ends 5% smaller than in the measured structure from which it began. The calculation leaves out thermal and zero-point expansion.", "The magnetic order is undecided, since the lowest states are too close to rank with confidence. The spins lie 7.3 Å or more apart and hardly couple, so they would be paramagnetic at all but the lowest temperatures."]}, "run_times": {"this_property": ["r²SCAN+rVV10 single point, 14 runs (118 atoms, 12 k-points, spin-polarised): 20 to 38 s each on 16 vCPUs (AMD EPYC), summing to 6.7 min.", "UppASD, classical Heisenberg Monte Carlo temperature scan with the model's ground state (1 spin and 2 couplings per cell, supercells of some thousands of spins): 32 s on 16 vCPUs (Intel Xeon).", "Together these used 1.9 vCPU-hours."]}}